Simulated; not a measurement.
{"formula": "Nb6VCu", "space_group": "I4/mmm", "property": "plasma frequency and Fermi velocity", "method": {"name": "r²SCAN", "program": "The DFT code and BoltzTraP2 26.3.1", "known_error": "In our tests on 28 metals, its plasma frequencies missed the measured ones by 13% in the median and were mostly too high, most of all in the magnets Fe and FeSn, at 1.7 and 2.6 times the measured."}, "notes": ["BoltzTraP2 interpolated the bands from 2445 irreducible k-points. The sums over the Fermi surface are at 300 K, without spin–orbit coupling. The plasma frequency is Drude's, unscreened. All electrons are taken to have one mean free path λ, which isn't calculated. Correlations that make electrons heavier are left out.", "These are the figures of the magnetic order that is given, and can change much with that order.", "The remaining notes are on the crystal's structure and ground state.", "r²SCAN can give a metal moments that are too large, or that the real one lacks, and can choose the wrong order."], "structure": {"cell": {"a": 4.628, "c": 12.581}, "sites": [["Nb", "4e", 0, 0, 0.2446], ["Nb", "8g", 0, 0.5, 0.1205], ["V", "2a", 0, 0, 0], ["Cu", "2b", 0, 0, 0.5]], "relaxed_in": "r²SCAN", "starting_structure": "a calculated one from the Alexandria database"}, "values": {"plasma_frequency_eV": 4.09, "rms_fermi_velocity_1e5_m_per_s": 3.65, "resistivity_times_mean_free_path_1e-16_ohm_m2": 11.9, "lowest_plasma_frequency_eV": 2.77, "highest_plasma_frequency_eV": 4.61, "resistivity_times_mean_free_path_along_best_axis_1e-16_ohm_m2": 9.47, "resistivity_times_mean_free_path_along_worst_axis_1e-16_ohm_m2": 24.7}, "ground_state": {"method": "r²SCAN", "program": "dft", "energy_above_hull_meV_per_atom": 99, "magnetic_order": "antiferromagnetic"}, "notes_on_the_results": {"notes": ["The plasma frequency is 4.61 eV in the ab plane and 2.77 along c, with a root mean square of 4.09. On their own k-mesh, these sums have 0.81 states per eV and atom at the Fermi level.", "The resistivity times λ is 9.47 × 10⁻¹⁶ Ω m² in the ab plane and 24.7 along c, with a harmonic mean of 11.9."]}, "run_times": {"this_property": ["r²SCAN single point with band energies, 16 runs (16 atoms, 400 k-points, spin-polarised): from 33 s (bands at 60 k-points) to 2.2 min (bands at 407 k-points) on 16 vCPUs, summing to 18 min.", "BoltzTraP2, band interpolation and Boltzmann transport, 5 runs (16 atoms): from 5 s (26 bands, 360 irreducible k-points) to 42 s (26 bands, 2,445 irreducible k-points) on 4 vCPUs (AMD EPYC), summing to 72 s.", "Together these used 5.0 vCPU-hours."]}}